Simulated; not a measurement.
{"formula": "Ni3Pd4Cu", "space_group": "C2/m", "property": "orbital make-up of the electronic states", "method": {"name": "r²SCAN, with Löwdin's projections of the states", "program": "our DFT code", "known_error": "In our tests on 61 crystals, our DFT code and VASP agreed within 0.05 eV on a centre and 1 point on a share nine times in ten, but another choice of orbitals often changes a share by 10 to 60% of itself, and typically moves a centre by 0.1 eV, or by 0.3 for an early metal's d and 0.7 for a metal's p."}, "notes": ["Our DFT code projects the states on free atoms' orbitals, made orthogonal by Löwdin's method, and our own script averages over energy, so counts and shares are approximate.", "A shell's centre is the mean energy of the middle 80% of its filled states, over all its element's atoms, and its marks are the means around their 10% and 90% points. Its count includes its share of the bonds, so a formally empty shell has one too.", "Energies are from the Fermi level, and states are counted down to −12 eV. A shell may have gaps between its marks, so its centre is a mean and needn't be a level. Weight in a distant band can pull a mark far out, and the centre too.", "Densities of states are of both spins, and are converged to about 5%, except beside narrow peaks and in dips. Those at the Fermi level are averaged over about 0.1 eV, so beside a steep edge they take in its tail.", "The rest of the states lies in shells that aren't named, such as most elements' outer s, or in no orbital, as between the atoms. Most metals' empty p shells aren't projected on, so their neighbours' counts and shares take in part of that weight.", "The remaining notes are on the crystal's structure and ground state.", "r²SCAN can give a metal moments that are too large, or that the real one lacks, and can choose the wrong order."], "structure": {"cell": {"a": 8.022, "b": 3.849, "c": 7.71, "beta": 118.48}, "sites": [["Ni", "2a", 0, 0, 0], ["Ni", "4i", 0.4995, 0, 0.7526], ["Pd", "4i", 0.2481, 0, 0.875], ["Pd", "4i", 0.2509, 0, 0.3745], ["Cu", "2c", 0, 0, 0.5]], "relaxed_in": "r²SCAN", "starting_structure": "a calculated one from the Alexandria database"}, "values": {"filled_shells": {"Ni 3d": {"electrons_per_atom": 8.7, "centre_eV": -2.1, "lower_mark_eV": -4.2, "upper_mark_eV": -0.6}, "Pd 4d": {"electrons_per_atom": 9.4, "centre_eV": -3.1, "lower_mark_eV": -5.1, "upper_mark_eV": -1.0}, "Cu 3d": {"electrons_per_atom": 9.8, "centre_eV": -2.35, "lower_mark_eV": -4.1, "upper_mark_eV": -1.0}}, "states_at_the_fermi_level_per_eV_per_atom": 0.8, "mean_states_per_eV_per_atom_in_ranges_from_the_fermi_level": {"−1.5 to 0 eV": 1.69, "−0.3 to 0 eV": 0.78, "0 to 0.3 eV": 0.91, "0 to 1.5 eV": 0.52}, "shares_at_the_fermi_level_percent": {"Ni 3d": 54, "Pd 4d": 29, "Cu 3d": 3, "the rest": 14}, "states_at_the_fermi_level_per_eV_per_atom_of_its_element": {"Ni 3d": 1.16, "Pd 4d": 0.46, "Cu 3d": 0.19}}, "ground_state": {"method": "r²SCAN", "program": "our DFT code", "energy_above_hull_meV_per_atom": 43, "magnetic_order": "ferromagnetic"}, "notes_on_the_results": {"notes": ["Within 1.5 eV of the Fermi level the density of states, per eV and atom and averaged over about 0.1 eV, is highest (2.60) at −1.40 eV. Within 1.5 eV of the Fermi level it is lowest (0.23) at the upper end of that range."]}, "run_times": {"this_property": ["Our DFT code, r²SCAN single point with density of states (8 atoms, 882 k-points, 10,890-point k-mesh for the density of states, spin-polarised): 24 min on 16 vCPUs (Intel Xeon)."]}}